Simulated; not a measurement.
{"formula": "Ti3AlC2", "space_group": "P6_3/mmc", "property": "the elastic constants, and the bulk, shear and Young's moduli", "method": {"name": "small strains, starting from the crystal as relaxed in PBE+D3", "program": "our DFT code", "run_in": "PBE+D3", "as_run": ["Our DFT code strained the relaxed crystal, in PBE+D3."], "in_general": "The cell is strained slightly along each independent direction, its atoms are relaxed, and the elastic constants are read from the stresses, in the ground state's own method and magnetic order. The moduli are Hill's means for a dense polycrystal at 0 K. They say how a perfect crystal gives at first, and nothing of when it yields or breaks. Our DFT code, VASP or ABINIT gives the forces and stresses, and our own scripts fit the constants to them. Outside our DFT code they also relax the atoms, and they correct VASP's stress for its cutoff."}, "notes": ["Our DFT code strained the relaxed crystal, in PBE+D3."], "values": {"bulk_modulus_in_GPa": 171, "shear_modulus_in_GPa": 139, "Young's_modulus_in_GPa": 328}, "structure": {"cell": {"a": 3.045, "c": 18.423}, "sites": [["Ti", "2a", 0, 0, 0], ["Ti", "4f", "1/3", "2/3", 0.1279], ["Al", "2b", 0, 0, 0.25], ["C", "4f", "1/3", "2/3", 0.5696]], "relaxed_in": "PBE+D3", "starting_structure": "a calculated one from the Materials Project"}, "notes_on_the_results": {"notes": ["Elastic constants in GPa (atoms relaxed under strains of about 2%, x along a and y in the plane of a and b): C₁₁ = 378, C₁₂ = 80.7, C₁₃ = 76.8, C₃₃ = 320, C₄₄ = 133.", "A polycrystal, by Hill's mean: bulk modulus 171 GPa, shear modulus 139 GPa, Young's modulus 328 GPa, Poisson's ratio 0.18."]}, "run_times": {"this_calculation": ["Our DFT code, PBE+D3 relaxation in a fixed cell for the elastic constants, 4 runs (12 atoms, 1,936 k-points): from 22 s (4 steps) to 2.5 min (5 steps) on 16 vCPUs, summing to 4.0 min."]}}